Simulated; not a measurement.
{"film": "amorphous In–Ga–Zn oxide (In:Ga:Zn = 1:1:2)", "defect": "an oxygen vacancy", "method": "Plane-wave PAW DFT in VASP 6.6.1, with the potentials In_d, Ga_d_GW, Zn, O and H, at 450 eV, in a periodic amorphous cell of about 72 metal atoms, made self-consistent at the one k-point (¼, ¼, ¼). Each run begins with a rough one in PBEsol, which in a charged cell gives a BRMIX warning, as it starts from neutral atoms. Every run is a single point at a structure that r²SCAN relaxed in our DFT code, in a cell that a learned potential had quenched. A defect's structure is a minimum from a search about one site. It needn't be the lowest there, nor its charge the stable one. The cell has one defect for about 100 O, and a uniform background cancels any charge. Its O are matched to the perfect film's by the least movement, which also names any vacant site, and a distance from the defect is from the nearest of that site and its H. r²SCAN and LAK are meta-GGAs, and HSE06 is a screened hybrid. A hyperfine coupling, as ESR or ENDOR sees it, is between the cell's one unpaired electron and a nucleus, with the atoms at rest, scalar relativity and no spin–orbit coupling. It has an isotropic (Fermi contact) part and a dipolar one, and its principal values include both. The core's polarisation is included for O, and left out for the metals. The nuclear g-factors are 5.586 for ¹H, −0.758 for ¹⁷O, 1.231 for ¹¹⁵In, 1.344 for ⁶⁹Ga and 0.350 for ⁶⁷Zn, from PySCF's table. An atom's spin is that within its own sphere, so the atoms' spins add up to less than one, and H's small sphere holds only about 37% of a neutral H atom's. The spread is the share of the atoms over which the spin lies, by the participation ratio of their spins' sizes. The pattern's standard deviation is that in field of all the ESR lines together, resolved splittings included, from the couplings of all the cell's In, Ga and H, taken as those isotopes, over all directions, at a g of 2 and in a much greater field. It isn't one line's width, and where one nucleus gives most of it, ESR may see separate lines. In, Ga and Zn count as bonded to O within 2.65, 2.35 and 2.5 Å, and to H within 2.45, 2.2 and 2.25, and H to O within 1.3.", "film's_making": "The film is modelled by 8 cubic, periodic and stoichiometric cells of 162 atoms, with no surface and no hydrogen of their own. A learned potential cooled each from a melt, at 30 K/ps from 1,900 to 700 K, at no pressure. Most compositions were cooled more slowly, but those like this one then tend to crystallise. r²SCAN relaxed the cells to zero pressure, though a cube keeps a shear stress of about 1 GPa, and aged them: it put a vacancy (neutral, and +2) or a proton at each O, or a hydride beside each metal atom, relaxed, undid that and relaxed again, and kept any form that was over 0.04 eV lower with no O–O or metal–metal bond. A wider search can still find lower ones. A sputtered or ALD film isn't made so, and its structure may differ.", "known_errors": "Such a form is almost never the stable one, and many sites have none. Of about 2,100, 99% lay over the mean of the two neighbouring charges in HSE06, and a neutral H atom by 1.7 to 3.2 eV. In eight small radicals in r²SCAN, each element's largest principal values were on average within 3% of those of PySCF with all electrons. In another, whose spin lies in a p orbital of O, r²SCAN's isotropic part there was 50% too large, and HSE06's 4%. At a Zn with spin in its d shell, the core's term that is left out can exceed the isotropic coupling. In six defects' cells in r²SCAN, four k-points moved the largest isotropic coupling by at most 3%, though in three the gap closed, so a larger cell, which wasn't tried, might not hold the electron so. LAK's and HSE06's values are at r²SCAN's structure, and would differ at their own. No second code has repeated a film.", "lab_check": "Against the largest principal values at ten nuclei, of interstitial Zn in ZnSe, H in CaF₂, muonium in MgO and the radicals ZnH, GaO and InO, HSE06's median miss was 5%, with eight within 30%, which passes our bars of 15% and three quarters. r²SCAN's was 5%, and LAK's 6%. But the only Ga and In among them, in GaO and InO, were 46 and 68% too small in HSE06, 30 and 44% in r²SCAN, and 10 and 12% in LAK. We found no measured coupling of a vacancy, or in a film.", "series": "Hyperfine couplings: oxygen vacancies in amorphous In–Ga–Zn oxide (In:Ga:Zn = 1:1:2)", "cell": {"name": "cell 8, site 79, from a later search", "atoms_with_no_defect": "In18 Ga18 Zn36 O90", "side_Å": 12.73, "film's_density_g/cm³": 5.67}, "charge": "+1", "metals_about_the_vacant_site_in_the_perfect_film": "Ga2Zn", "atoms_within_4_Å_of_the_defect_or_described_below,_by_their_numbers_in_this_cell,_xyz_in_Å": "the vacant site: 0.00 0.00 0.00; O 118: 0.23 0.45 -1.65; Ga 30: 0.78 1.70 -0.36; O 104: 1.83 0.74 0.84; Zn 68: -1.33 -0.55 -1.84; Ga 33: 1.04 -0.35 2.08; O 113: -0.69 -0.01 2.42; O 145: -0.20 2.84 0.62; Zn 49: -0.78 1.93 2.29; O 154: 1.67 -2.05 1.84; O 146: 0.28 -3.14 -0.89; O 88: -2.83 0.71 -1.58; O 139: -2.25 -2.14 -1.49; O 93: 1.88 2.42 -1.65; Ga 31: 1.26 1.28 -2.99; Ga 32: 1.69 -3.10 0.27; Zn 71: 3.69 0.83 0.23; O 89: 2.78 -2.53 -1.07; Ga 20: -0.86 -1.42 -4.56; Ga 19: -3.60 -3.20 -5.45; Zn 66: 0.89 -1.07 5.10; O 84: -2.69 -1.66 -4.90; O 152: -0.08 -2.98 -4.06", "electrons": "one more than O²⁻, OH⁻, H⁻ and H₂ need", "energy_over_the_mean_of_the_two_neighbouring_charges'_forms_in_HSE06_in_dft,_which_is_positive_if_this_form_is_never_the_stable_one_eV": 0.09, "spin's_spread": {"r²SCAN": 0.046, "LAK": 0.045, "HSE06": 0.039}, "atom_with_the_most_spin_in_its_sphere": {"r²SCAN": "Ga 20", "LAK": "Ga 20", "HSE06": "Ga 20"}, "nuclei,_which_are_any_H_and_the_atoms_with_the_most_spin_or_contact_density": [{"nucleus": "⁶⁹Ga of atom 20", "neighbours": "O at 1.82, 1.88 and 1.91 Å; nearest metal Zn at 2.89 Å", "from_the_defect_Å": 4.85, "in_the_perfect_film": "O at 1.82, 1.88, 1.88 and 1.90 Å; nearest metal Zn at 2.92 Å", "moved_from_there_Å": 0.19, "spin_in_s,_p_and_d": {"r²SCAN": "0.100 0.090 0.012", "LAK": "0.103 0.091 0.010", "HSE06": "0.106 0.094 0.014"}, "isotropic_coupling_MHz": {"r²SCAN": 1947, "LAK": 2021, "HSE06": 2037}, "principal_values_MHz": {"r²SCAN": [1886, 1888, 2068], "LAK": [1954, 1955, 2153], "HSE06": [1971, 1973, 2166]}}, {"nucleus": "¹⁷O of atom 84", "neighbours_(and_how_many_O_each_metal_has)": "Ga at 1.88 Å (3 O), Ga at 1.88 Å (4 O), In at 2.17 Å (4 O)", "from_the_defect_Å": 5.83, "in_the_perfect_film": "Ga at 1.88 Å (4 O), Ga at 1.91 Å (4 O), In at 2.16 Å (4 O)", "moved_from_there_Å": 0.23, "spin_in_s,_p_and_d": {"r²SCAN": "0.011 0.047 0.000", "LAK": "0.011 0.051 0.000", "HSE06": "0.012 0.046 0.000"}, "isotropic_coupling_MHz": {"r²SCAN": -105, "LAK": -105, "HSE06": -111}, "principal_values_MHz": {"r²SCAN": [-95, -96, -124], "LAK": [-96, -96, -124], "HSE06": [-101, -101, -131]}}, {"nucleus": "⁶⁷Zn of atom 68", "neighbours": "O at 1.86, 1.87 and 1.97 Å; nearest metal Ga at 2.89 Å", "from_the_defect_Å": 2.34, "in_the_perfect_film": "O at 1.90, 1.91, 1.99 and 2.03 Å; nearest metal Ga at 3.22 Å", "moved_from_there_Å": 0.5, "spin_in_s,_p_and_d": {"r²SCAN": "0.009 0.024 0.024", "LAK": "0.008 0.025 0.025", "HSE06": "0.011 0.027 0.021"}, "isotropic_coupling_MHz": {"r²SCAN": 37.5, "LAK": 30.7, "HSE06": 45.2}, "principal_values_MHz": {"r²SCAN": [27.5, 35.2, 49.8], "LAK": [20.2, 27.8, 44.2], "HSE06": [35.5, 42.1, 58.0]}}, {"nucleus": "¹⁷O of atom 152", "neighbours_(and_how_many_O_each_metal_has)": "Ga at 1.82 Å (3 O), Zn at 1.90 Å (4 O), Zn at 1.98 Å (5 O)", "from_the_defect_Å": 5.04, "in_the_perfect_film": "Ga at 1.82 Å (4 O), Zn at 1.89 Å (4 O), Zn at 1.97 Å (5 O)", "moved_from_there_Å": 0.12, "spin_in_s,_p_and_d": {"r²SCAN": "0.005 0.049 0.000", "LAK": "0.005 0.051 0.000", "HSE06": "0.006 0.049 0.000"}, "isotropic_coupling_MHz": {"r²SCAN": -46.5, "LAK": -47.7, "HSE06": -47.5}, "principal_values_MHz": {"r²SCAN": [-36.3, -36.5, -66.8], "LAK": [-37.6, -38.0, -67.4], "HSE06": [-36.9, -37.2, -68.2]}}, {"nucleus": "⁶⁹Ga of atom 19", "neighbours": "O at 1.83, 1.83, 1.86 and 1.88 Å; nearest metal In at 3.18 Å", "from_the_defect_Å": 7.27, "in_the_perfect_film": "O at 1.83, 1.84, 1.86 and 1.91 Å; nearest metal Zn at 3.21 Å", "moved_from_there_Å": 0.17, "spin_in_s,_p_and_d": {"r²SCAN": "0.006 0.008 0.001", "LAK": "0.006 0.008 0.001", "HSE06": "0.006 0.008 0.001"}, "isotropic_coupling_MHz": {"r²SCAN": 120, "LAK": 113, "HSE06": 113}, "principal_values_MHz": {"r²SCAN": [115, 115, 131], "LAK": [107, 107, 124], "HSE06": [107, 108, 124]}}, {"nucleus": "⁶⁷Zn of atom 66", "neighbours": "O at 1.94, 2.01, 2.04 and 2.07 Å; nearest metal Zn at 2.89 Å", "from_the_defect_Å": 5.28, "in_the_perfect_film": "O at 1.95, 1.98, 2.05 and 2.07 Å; nearest metal Zn at 2.91 Å", "moved_from_there_Å": 0.14, "spin_in_s,_p_and_d": {"r²SCAN": "0.006 0.004 0.001", "LAK": "0.006 0.004 0.002", "HSE06": "0.005 0.004 0.001"}, "isotropic_coupling_MHz": {"r²SCAN": 27.5, "LAK": 24.5, "HSE06": 23.3}, "principal_values_MHz": {"r²SCAN": [26.4, 27.0, 29.2], "LAK": [23.3, 23.9, 26.2], "HSE06": [22.3, 22.7, 24.9]}}], "ESR_pattern's_standard_deviation_mT": {"whole": {"r²SCAN": 78.3, "LAK": 81.0, "HSE06": 81.7}, "without_the_nucleus_that_adds_most": {"r²SCAN": 8.2, "LAK": 6.4, "HSE06": 7.1}}, "run_times": ["r²SCAN single point with spin, and hyperfine couplings, in VASP (161 atoms): 1,833 s on 16 vCPUs (Intel Xeon).", "LAK single point with spin, and hyperfine couplings, in VASP (161 atoms): 2,768 s on 16 vCPUs (AMD EPYC).", "HSE06 single point with spin, and hyperfine couplings, in VASP (161 atoms): 4,334 s on 32 vCPUs (AMD EPYC)."]}